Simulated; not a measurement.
{"formula": "CrN", "space_group": "Pmmn", "property": "relaxed structure and ground state", "method": {"name": "OFR2", "program": "VASP 6.6.1", "in_general": "The crystal is relaxed with density functional theory in VASP, a plane-wave PAW code, using OFR2, a meta-GGA functional that takes the density's Laplacian in place of the orbitals' kinetic energy, with spin. DFT starts from a learned potential's guess (PET-MAD or PET-OMat) where that lies near the starting structure, and from the starting structure too where the guess goes far. A few collinear magnetic orders are tried wherever a moment survives, and the relaxation keeps the starting symmetry unless such an order lowers it. All this is at 0 K, for perfectly ordered crystals, without zero-point energy, spin–orbit coupling, a Hubbard U or long-range dispersion forces. VASP gives the energies, forces and stresses, and our own optimiser moves the atoms and the cell, with the stress corrected for the finite cutoff. In our tests 14 of 17 magnets with up to four atoms gave a result, for 4 to 38 core-hours each, and most larger ones hadn't after three hours on 16 CPUs. Its stress missed its energy's slope by enough to move the volumes of elemental H, Mn and Fe by 4 to 5%, and its forces on Zr were noisy by up to 0.08 eV/Å. Two elements that it doesn't take here converged in it to energies that seem too low by over 0.1 eV per atom, and a compound could do the same.", "caveats": ["In our tests this functional took one or more elements, which it isn't run on, to energies that seem too low by over 0.1 eV per atom. A compound could do the same."]}, "values": {"volume_Å3_per_atom": 8.67, "density_g_per_cm3": 6.32, "formation_energy_eV_per_atom": -0.763, "band_gap_eV": 0.0, "magnetic_order": "antiferromagnetic", "net_spin_moment_μB_per_formula_unit": 0.0, "largest_atomic_spin_moment_μB": 2.14}, "structure": {"origin_choice": 2, "cell": {"a": 2.973, "b": 4.091, "c": 2.851}, "sites": [["Cr", "2a", 0.25, 0.25, 0.2117], ["N", "2b", 0.25, 0.75, 0.2819]], "relaxed_in": "OFR2", "starting_structure": "a measured one from the Crystallography Open Database", "before_relaxation": {"space_group": "Fm-3m", "cell": {"a": 4.148}, "sites": [["Cr", "4a", 0, 0, 0], ["N", "4b", 0.5, 0.5, 0.5]]}}, "measured": ["Measured at an unlisted temperature, in space group Fm-3m: a = 4.148 Å (Nolze et al., Mineralogical Magazine, 2006; COD 9016422). The relaxed volume is 2.8% smaller. The relaxed crystal is less symmetric than the measured one: its cell's shape differs by strains of up to 2.3%, and its atoms are displaced by up to 0.11 Å. The measured crystal has half as many atoms in its primitive cell."], "notes_on_the_results": {"notes": ["Relaxed CrN: space group Pmmn, 4 atoms in the primitive cell, 8.67 Å³ per atom, 6.32 g/cm³", "The crystal began in space group Fm-3m with 2 atoms in the primitive cell, and lost some of that symmetry.", "Neighbours: Cr has 6 N (2 at 2.05, 2 at 2.06 and 2 at 2.07 Å) and 12 Cr at 2.80 to 3.02 Å [CrN₆ octahedron, angles 86 to 94°]. N has 6 Cr (2 at 2.05, 2 at 2.06 and 2 at 2.07 Å).", "Formation energy: −0.763 eV per atom, from antiferromagnetic bcc Cr (space group Im-3m) and N₂ molecules.", "Magnetism: antiferromagnetic, with no net moment. Spins are opposed in all of the Cr–Cr pairs at 2.80 Å and in all at 2.85 Å. The spins form (001) layers 1.2 to 1.6 Å apart, two up and two down. In the usual cubic axes of the undistorted crystal, they are (110) layers. The pairs that N bridges at over 140° are Cr–N–Cr at 4.09 Å (169°), all parallel; and Cr–N–Cr at 4.12 Å (179°), all opposed. The moments within atomic spheres, whose radii are about 0.4 of each atom's shortest bond and so grow with it, are Cr ±2.14 μB.", "This is the lowest state found from 16 collinear starts. On the structure relaxed from parallel spins, rougher runs with fewer k-points give the states these energies in meV per Cr, by the share of Cr–Cr pairs that are opposed: 2/3 at 2.93 Å and 1/3 at 4.14 Å, −265; 7/12 at 2.93 Å and half at 4.14 Å, −239; half at 2.93 Å and all at 4.14 Å, −232; 2/3 at 2.93 Å and none at 4.14 Å, −230; this order (half at 2.93 Å and 2/3 at 4.14 Å), −229; parallel, 0. With each relaxed and with the full k-points, this state lies 311 meV per Cr below parallel spins. The order that is lowest in the list ends 41 meV per Cr above this one. The list leaves out further states, from −144 up.", "Band gap (OFR2): none, as the valence and conduction bands overlap, by at least 0.14 eV. The density of states at the Fermi level, averaged over about 0.1 eV, is 0.05 per eV per atom."]}, "run_times": {"this_calculation": ["VASP, OFR2 single point, 19 runs (light settings): from 20 s (2 atoms, 13×13×13 k-mesh) to 4.8 min (8 atoms, 864 k-points, spin-polarised) on 4 vCPUs, summing to 19 min.", "VASP, OFR2 single point, 6 runs (8 atoms, spin-polarised): from 2.1 min (800 k-points) to 9.8 min (2,000 k-points) on 16 vCPUs (AMD EPYC), summing to 27 min.", "The learned potential PET-OMat, finite-difference Hessian to precondition DFT's relaxation, 8 runs: from 9 s (2 atoms) to 10 s (4 atoms) on 4 vCPUs (AMD EPYC), summing to 77 s.", "VASP, OFR2 relaxation (2 atoms, 14×14×14 k-mesh, spin-polarised, 3 steps): 1.7 min on 4 vCPUs (AMD EPYC).", "VASP, OFR2 relaxation, 7 runs (spin-polarised): from 96 s (4 atoms, 500 k-points, 4 steps) to 10 min (8 atoms, 270 k-points, 6 steps) on 16 vCPUs, summing to 31 min.", "VASP, OFR2 single point with band energies (8 atoms, 2,000 k-points, bands at 1,167 k-points, spin-polarised): 14 min on 32 vCPUs (Intel Xeon).", "Together these used 25 vCPU-hours."]}}